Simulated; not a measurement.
{"step": "Co(CH3C(O)CHC(CH2)O)(acac)* → Co(acac)* + CH3C(O)CHC(CH2)O*", "abbreviations": {"acac": "acetylacetonate, C5H7O2"}, "face": "CoSi(100)", "about": "Part of a network of reactions for the thermal atomic layer deposition of CoSi on itself. The slab was cut from the crystal at rev-vdW-DF2's lattice (a = 4.419 Å), and is 7.5 Å thick, with its lowest 50% of atoms held and Co and Si outermost. In rev-vdW-DF2 it had the lowest surface energy, by only 1 to 3%, of 29 endings of 6 low-index faces that aren't polar, each in its smallest cell, at chemical potentials midway between those of the film's equilibria with its two neighbouring solids. In rev-vdW-DF2's tests of this slab with Cl, CO and an adatom, a finer k-mesh than the energies' moved an energy of adsorption by up to 0.008 eV (0.5%), a wider cell (where the site was the same) by 0.005 eV (0.3%), and more held layers by 0.01 eV (0.7%), where the percentages are of those energies' mean size. The clean slab has no moment in rev-vdW-DF2, but r²SCAN+rVV10 has a magnetic state that is 20 meV an atom lower, which isn't used.", "method": "Plane-wave PAW DFT in our DFT code. rev-vdW-DF2 made the structures and vibrations, from starts that learned potentials proposed, and r²SCAN+rVV10, optB88-vdW and RPBE are single points on those structures. optB88-vdW is close kin to rev-vdW-DF2, so their agreement shows little, and RPBE has no dispersion, so it binds large fragments too weakly. A star marks what is adsorbed. Each fragment is alone in its cell on a clean face, where a film that grows is crowded and rough. Energies are electronic, with no zero-point energy unless they say so. The slab is Co64Si64, with its lowest 64 atoms held, in a cell of 1.56 nm² by 25 Å, with a dipole correction. Its k-mesh is 2×2 shifted for structures and 2×2 shifted for energies, which are extrapolated from a Gaussian smearing of 0.2 eV. Each energy had a search for lower electronic states. rev-vdW-DF2's also tested for a magnet, and the other methods have spin only where it found one. Wavenumbers are with the slab held still, so by the reduced mass the stretch of a bond to one of its atoms is too low, by up to about half where that atom is much the lighter. Reactants and products are each at their lowest found, and apart, from runs that aren't among those timed here. Atoms count as bonded within 1.22 times the sum of their covalent radii plus 0.1 Å, and hollows of different stacking aren't told apart.", "search": "The learned potential PET-MAD began 32 scans, and refined the lowest. Another learned potential climbed from 32 copies of the lowest tops. DFT tried 3 of the lowest paths, and a lower one may exist. Moves between sites and conformers are taken to be faster than the step. One calculator jumped between all these structures, which is the likely cause of any warning on its trajectory's energy.", "known_errors": ["Against 15 barriers of small molecules on Ru, Rh, Ir and NiAl, derived from measurements (three are those of functionals that match molecular beams, one of them RPBE), the mean absolute error was 0.41 eV (46% of the mean size) in rev-vdW-DF2, 0.50 (55%) in r²SCAN+rVV10, 0.35 (39%) in optB88-vdW and 0.16 (18%) in RPBE. On average rev-vdW-DF2 put the 7 from the gas 0.56 eV (77%) too low, the 5 splittings on the surface 0.29 eV (31%) too low and the 3 recombinations 0.28 eV (22%) too high. In rev-vdW-DF2, 29 differences between them of over 0.2 eV (0.87 on average) were 58% off, and 86% had the right sign. So rev-vdW-DF2 missed our pass mark (0.2 eV and 25%, with differences under 50% off and 85% right in sign). RPBE met it. Trends between faces are barely tested. No measured case had a halogen, a precursor or a large ligand, or was on Mo or a silicide.", "In all 26 whole reactions that were checked against tabulated enthalpies (of metal halides, carbonyls and RuO₄), all four methods put the way from the gaseous precursor to the film too far uphill, by a mean 1.6 to 1.9 eV a molecule (47% to 57% of the mean size). Their spread doesn't show this error, and how it's shared among the steps is unknown.", "A random 162 steps were searched again on PET-MAD alone, about three times as hard and from another seed. In rev-vdW-DF2 its top was over 0.1 eV lower (about 14% of a typical barrier) in 24, and that much higher in 11. Only 10 of the lower ones were converged saddles that lead to the products, and those were at most 0.5 eV lower.", "As a test of the program alone, VASP made r²SCAN+rVV10 single points on the same structures for 1099 steps of smaller fragments without spin. Its barriers differed from our DFT code's by a mean 0.004 eV (0.6% of their mean size), and by at most 0.03."], "outcome": "The top is a saddle that was converged on DFT's forces, with a negative curvature along its mode. DFT relaxations from its two sides gave the structures before and after it. Those could stop at 0.05 eV/Å, so either may be a shelf and no true minimum. It's the highest point of a path of several stages, not all of which DFT followed.", "top_above_the_reactants_eV": {"rev-vdW-DF2": 1.09, "optB88-vdW": 1.19, "RPBE": 0.95}, "reaction_energy_eV": {"rev-vdW-DF2": -0.69, "r²SCAN+rVV10": -0.49, "optB88-vdW": -0.56, "RPBE": -0.7, "range": "0.21 eV, 34% of their mean size (0.20 eV without RPBE)", "signs": "agree"}, "rates": {"about": "By transition-state theory, at kT/h over the highest in free energy of the top and the two sides, with no tunnelling, diffusion or count of equivalent paths. Where two fragments meet, a constant is per site, and is to be multiplied by both coverages. The adsorbate's atoms vibrate harmonically on a rigid slab, with imaginary modes and those under 50 cm⁻¹ raised to that, which understates the entropy of what is loosely bound.", "°C": [200, 300, 400], "forward": {"rev-vdW-DF2_zero_point_change_to_the_top_eV": -0.11, "rev-vdW-DF2_prefactor_over_the_top_at_300_°C_per_s": "3.8e+13", "log10_rate_constant_per_s": {"rev-vdW-DF2": [3.0, 4.9, 6.3], "r²SCAN+rVV10": [-0.2, 2.3, 4.1], "optB88-vdW": [1.9, 4.1, 5.6], "RPBE": [4.4, 6.1, 7.3], "range": [4.6, 3.8, 3.2], "range_without_RPBE": [3.2, 2.6, 2.2]}}, "backward": {"rev-vdW-DF2_zero_point_change_to_the_top_eV": 0.0, "rev-vdW-DF2_prefactor_over_the_top_at_300_°C_per_s": "2.8e+13", "log10_rate_constant_per_s": {"rev-vdW-DF2": [-5.5, -2.1, 0.2], "r²SCAN+rVV10": [-6.5, -3.0, -0.5], "optB88-vdW": [-5.2, -1.9, 0.4], "RPBE": [-4.2, -1.0, 1.2], "range": [2.3, 2.0, 1.7], "range_without_RPBE": [1.3, 1.1, 0.9]}}}, "in_rev-vdW-DF2": {"apart": {"Co(CH3C(O)CHC(CH2)O)(acac)*": "Co to 1 Si; C to 1 Si; C to 1 Co (×2)", "Co(acac)*": "Co to 3 Co and 2 Si; C to 1 Co (×2); O to 1 Si", "CH3C(O)CHC(CH2)O*": "C to 1 Co (×2); O to 1 Si (×2)"}, "along_the_path": {"before": {"eV_against_the_top_on_the_structures_mesh": -0.41, "parting_Co1–O14_Å": 1.93, "bonded": "Co to 2 Co and 2 Si; C to 1 Si; O to 1 Co; C to 1 Co (×2)"}, "top": {"eV_against_the_top_on_the_structures_mesh": 0.0, "parting_Co1–O14_Å": 2.05, "bonded": "Co to 2 Co and 2 Si; C to 1 Si; O to 1 Co; C to 1 Co (×3); O to 1 Si"}, "after": {"eV_against_the_top_on_the_structures_mesh": -0.16, "parting_Co1–O14_Å": 2.57, "bonded": "Co to 2 Co and 2 Si; C to 1 Si; O to 1 Co; C to 1 Co (×3); O to 1 Si"}}, "at_the_top": {"bonds_to_the_slab_Å": {"Co1–Si(s)": [2.28, 2.38], "Co1–Co(s)": [2.51, 2.7], "C2–Si(s)": [1.98], "O6–Co(s)": [2.04], "C7–Co(s)": [2.17], "C9–Co(s)": [2.23], "O14–Si(s)": [2.19], "C21–Co(s)": [2.14]}, "own_bonds_Å": {"C2–C5": 1.48, "C5–O6": 1.28, "C5–C7": 1.45, "C7–C9": 1.44, "C9–C10": 1.52, "Co1–O14": 2.05, "C9–O14": 1.36, "C15–C19": 1.5, "Co1–O20": 2.05, "C19–O20": 1.26, "C19–C21": 1.45, "C21–C23": 1.47, "C23–C24": 1.51, "Co1–O28": 2.03, "C23–O28": 1.26}, "bader_charge_e": -1.48, "bader_charges_e": {"Co1": 0.54, "C2": -0.55, "C5": 0.78, "O6": -1.12, "C7": -0.12, "C9": 0.52, "C10": 0.03, "O14": -1.14, "C15": 0.01, "C19": 0.82, "O20": -1.09, "C21": -0.17, "C23": 0.82, "C24": -0.0, "O28": -1.1}, "work_function_eV": {"clean": 4.79, "with_it": 4.17}, "d_band_centre_of_the_bonded_atoms_when_clean_eV": -1.11, "moment_of_the_cell_μB": 1.49, "largest_move_of_a_slab_atom_Å": 0.23, "wavenumbers_cm-1": "136i 55 69 83 88 106 115 118 131 150 153 179 181 193 195 214 226 236 253 264 274 285 304 344 386 394 431 437 476 517 522 535 595 610 652 673 739 802 854 861 884 906 919 973 982 988 993 1000 1004 1008 1046 1120 1147 1179 1212 1280 1327 1335 1347 1352 1375 1392 1402 1404 1415 1419 1424 1430 1447 1481 1536 2924 2931 2941 2944 2988 2994 3005 3022 3026 3027 3038 3040 3054", "structure_Å": "Co1 0.00 0.00 1.29; C2 4.26 -3.07 1.98; H3 4.94 -2.51 2.64; H4 4.27 -4.14 2.22; C5 2.93 -2.43 1.97; O6 2.93 -1.18 1.69; C7 1.74 -3.25 2.10; H8 1.99 -4.23 2.50; C9 0.31 -3.03 2.15; C10 -0.49 -4.07 2.91; H11 -0.02 -5.07 2.87; H12 -0.55 -3.75 3.96; H13 -1.51 -4.14 2.52; O14 -0.39 -1.88 2.01; C15 2.83 2.30 3.34; H16 3.10 3.28 2.93; H17 3.63 1.57 3.16; H18 2.71 2.41 4.43; C19 1.54 1.80 2.75; O20 1.33 0.56 2.74; C21 0.55 2.76 2.27; H22 0.78 3.80 2.51; C23 -0.82 2.34 2.58; C24 -1.75 3.33 3.22; H25 -1.55 4.36 2.89; H26 -2.80 3.07 3.01; H27 -1.60 3.29 4.31; O28 -1.23 1.17 2.41; Co(s) 0.25 -1.14 -0.93; Si(s) -0.81 1.09 -0.66; Si(s) 1.79 0.45 -0.06; Co(s) -2.29 -0.52 -0.06; Si(s) 4.99 -2.76 0.16; Co(s) 3.88 -0.56 -0.01; Co(s) 0.96 -3.69 0.12; Si(s) -1.20 -2.57 0.10; Co(s) 0.75 2.56 0.15"}}, "notes": ["Whatever has over nine atoms other than H is in a wider cell than the rest. Each energy is taken against its own cell's clean slab."], "doubts": ["Some of these results are doubtful; see the notes after them."], "notes_on_the_results": {"doubts": ["Co(acac)* has a moment, but r²SCAN+rVV10 would make the whole slab a magnet. So that method ran without spin, and its energy includes rev-vdW-DF2's change with spin, of -0.03 eV.", "The top has a moment, but r²SCAN+rVV10 would make the whole slab a magnet. So that method ran without spin, and its energy includes rev-vdW-DF2's change with spin, of -0.14 eV."]}, "run_times": ["a search for a fragment's poses with the learned potential PET-MAD (156 atoms): 1,675 s on 16 vCPUs (AMD EPYC).", "a search for a step's saddles with the learned potential PET-MAD (156 atoms): 4,324 s on 16 vCPUs (AMD EPYC).", "rev-vdW-DF2 search for a saddle and its ends in our DFT code, with the learned potential PET-MAD choosing the steps, 2 runs (156 atoms): 3,866 to 9,073 s each on 16 vCPUs (AMD EPYC).", "rev-vdW-DF2 relaxation of a slab in our DFT code (128 atoms): 64 s on 16 vCPUs (AMD EPYC).", "rev-vdW-DF2 single point on a slab in our DFT code, with a search for lower electronic states, 4 runs (128 to 156 atoms): 55 to 2,040 s each on 16 vCPUs (AMD EPYC).", "r²SCAN+rVV10 single point on a slab in our DFT code, with a search for lower electronic states, 2 runs (128 to 156 atoms): 196 to 669 s each on 16 vCPUs (AMD EPYC).", "optB88-vdW single point on a slab in our DFT code, with a search for lower electronic states, 2 runs (128 to 156 atoms): 63 to 1,323 s each on 16 vCPUs (AMD EPYC).", "RPBE single point on a slab in our DFT code, with a search for lower electronic states, 2 runs (128 to 156 atoms): 44 to 1,172 s each on 16 vCPUs (AMD EPYC).", "searches for saddles and their ends with a learned potential, and not DFT (156 atoms): 24 s on one shared H100.", "rev-vdW-DF2 force constants of an adsorbate by finite differences in our DFT code, 5 runs (156 atoms): 2,110 to 2,900 s each on 16 vCPUs (AMD EPYC)."]}